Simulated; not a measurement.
{"formula": "Y6Rh5Ir", "space_group": "Cmmm", "property": "orbital make-up of the electronic states", "method": {"name": "r²SCAN, with Löwdin's projections of the states", "program": "our DFT code", "known_error": "In our tests on 61 crystals, our DFT code and VASP agreed within 0.05 eV on a centre and 1 point on a share nine times in ten, but another choice of orbitals often changes a share by 10 to 60% of itself, and typically moves a centre by 0.1 eV, or by 0.3 for an early metal's d and 0.7 for a metal's p."}, "notes": ["Our DFT code projects the states on free atoms' orbitals, made orthogonal by Löwdin's method, and our own script averages over energy, so counts and shares are approximate.", "A shell's centre is the mean energy of the middle 80% of its filled states, over all its element's atoms, and its marks are the means around their 10% and 90% points. Its count includes its share of the bonds, so a formally empty shell has one too.", "Energies are from the Fermi level, and states are counted down to −12 eV, or −17 for Y 4d. A shell may have gaps between its marks, so its centre is a mean and needn't be a level. Weight in a distant band can pull a mark far out, and the centre too.", "Densities of states are of both spins, and are converged to about 5%, except beside narrow peaks and in dips. Those at the Fermi level are averaged over about 0.1 eV, so beside a steep edge they take in its tail.", "The rest of the states lies in shells that aren't named, such as most elements' outer s, or in no orbital, as between the atoms. Most metals' empty p shells aren't projected on, so their neighbours' counts and shares take in part of that weight.", "The d shell of Y is wide enough to take in part of the neighbours' states, so its weight in the filled states and at the Fermi level can be too high.", "These states are calculated without spin–orbit coupling, which would split Ir 5d."], "structure": {"cell": {"a": 4.831, "b": 14.516, "c": 6.821}, "sites": [["Y", "4k", 0, 0, 0.2511], ["Y", "8n", 0, 0.3339, 0.2504], ["Rh", "2b", 0.5, 0, 0], ["Rh", "4i", 0, 0.1666, 0], ["Rh", "4j", 0, 0.168, 0.5], ["Ir", "2c", 0.5, 0, 0.5]], "relaxed_in": "r²SCAN", "starting_structure": "a calculated one from the Alexandria database"}, "values": {"filled_shells": {"Y 4d": {"electrons_per_atom": 2.0, "centre_eV": -2.6, "lower_mark_eV": -3.9, "upper_mark_eV": -0.8}, "Rh 4d": {"electrons_per_atom": 8.4, "centre_eV": -2.44, "lower_mark_eV": -3.5, "upper_mark_eV": -1.4}, "Ir 5d": {"electrons_per_atom": 8.1, "centre_eV": -2.64, "lower_mark_eV": -3.7, "upper_mark_eV": -1.5}}, "states_at_the_fermi_level_per_eV_per_atom": 0.38, "mean_states_per_eV_per_atom_in_ranges_from_the_fermi_level": {"−1.5 to 0 eV": 0.49, "−0.3 to 0 eV": 0.35, "0 to 0.3 eV": 0.45, "0 to 1.5 eV": 0.61}, "shares_at_the_fermi_level_percent": {"Rh 4d": 43, "Y 4d": 31, "Ir 5d": 7, "the rest": 18}, "states_at_the_fermi_level_per_eV_per_atom_of_its_element": {"Y 4d": 0.24, "Rh 4d": 0.4, "Ir 5d": 0.34}}, "ground_state": {"method": "r²SCAN", "program": "our DFT code", "energy_above_hull_meV_per_atom": 1, "magnetic_order": "none"}, "notes_on_the_results": {"notes": ["Within 1.5 eV of the Fermi level the density of states, per eV and atom and averaged over about 0.1 eV, is highest (0.97) at the lower end of that range. Within 1.5 eV of the Fermi level it is lowest (0.33) at −0.10 eV."]}, "run_times": {"this_property": ["Our DFT code, r²SCAN single point with density of states (12 atoms, 320 k-points, 1,960-point k-mesh for the density of states): 60 s on 16 vCPUs (AMD EPYC)."]}}